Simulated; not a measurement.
{"formula": "Y2NiIr4Ge3", "space_group": "P-4m2", "property": "Bader charges", "method": {"name": "r²SCAN, with Bader's analysis of the density", "program": "our DFT code", "known_error": "In our tests on over 100 crystals, our DFT code's and VASP's mean charges of an element differed by 0.01 e in the median, and by about 0.3 e at most, in perchlorates, where our DFT code's match a calculation with all the electrons."}, "notes": ["Sites are numbered by element in the order of the structure's list, and are given only where an element's atoms differ by 0.05 e or more.", "A Bader charge is not an oxidation state: in a salt it's usually smaller, and in an alloy it also counts how the atoms share the space.", "Our own script averages the atoms' charges, and gives any maximum of the density on a bond between two like atoms of a non-metal or metalloid to those atoms.", "Electrons between the atoms, as in an electride, count as an atom's unless the density has a maximum there.", "The values leave out spin–orbit coupling."], "caution": "The crystal's structure or ground state is in some doubt; see the notes after the results.", "structure": {"cell": {"a": 4.117, "c": 10.207}, "sites": [["Y", "2g", 0, 0.5, 0.2472], ["Ni", "1a", 0, 0, 0], ["Ir", "1c", 0.5, 0.5, 0.5], ["Ir", "1d", 0, 0, 0.5], ["Ir", "2g", 0, 0.5, 0.8681], ["Ge", "1b", 0.5, 0.5, 0], ["Ge", "2g", 0, 0.5, 0.633]], "relaxed_in": "r²SCAN", "starting_structure": "a calculated one from the Alexandria database"}, "values": {"mean_charges_e": {"Y": 1.84, "Ni": 0.05, "Ir": -1.16, "Ge": 0.3}, "charges_of_unlike_sites_e": {"Ir1": -0.93, "Ir2": -0.92, "Ir3": -1.39}, "mean_basin_volumes_Å3": {"Y": 14.8, "Ni": 12.6, "Ir": 22.0, "Ge": 14.2}}, "ground_state": {"method": "r²SCAN", "program": "our DFT code", "energy_above_hull_meV_per_atom": 44, "magnetic_order": "ferromagnetic", "kind_of_order_is_decided_in_this_method": false}, "notes_on_the_results": {"notes": ["The remaining notes are on the crystal's structure and ground state.", "The magnetic order is undecided, since the lowest states are too close to rank with confidence. DFT often gives a metal weak moments that the real one lacks, so this one's may not be real."]}, "run_times": {"this_property": ["Our DFT code, r²SCAN single point with Bader charges (10 atoms, 576 k-points, spin-polarised): 56 s on 16 vCPUs (AMD EPYC)."]}}